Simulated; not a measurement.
{"formula": "LaRhO3", "space_group": "Pnma", "property": "the gap's shift by zero-point motion and by warming, and its slope", "method": {"name": "the gap with temperature, starting from the crystal as relaxed in r²SCAN", "program": "VASP 6.6.1; our DFT code; the learned potential PET-MAD; the learned potential PET-OMat", "settings": {"functional": "r2SCAN"}, "run_in": "r²SCAN", "by_quantity": ["band gap: r²SCAN's gap plus its shift to 300 K, by r²SCAN's harmonic phonons, and in part a learned potential's expansion of a structure that it relaxed and DFT didn't", "slope of the gap with temperature, zero-point shift of the gap: r²SCAN's harmonic phonons, and in part a learned potential's expansion of a structure that it relaxed and DFT didn't"], "in_general": "Second-order perturbation theory (Allen, Heine and Cardona, non-adiabatic) shifts the ground state's band edges by PBEsol's or r²SCAN's harmonic phonons, corrected for long polar waves. Thermal expansion comes from a learned potential, which relaxes the crystal itself, and its effect from the ground state's method. Anharmonicity, spin–orbit coupling and excitons are omitted. PBE's zero-point shifts mostly lie within 25% of measured ones (Miglio and others, 2020), and slopes are usually too gentle. A run that names no functional takes r²SCAN where the tool allows that for the crystal, and otherwise PBEsol. In our tests on 15 crystals, r²SCAN's zero-point shifts were 40% over measured ones at the median. PBEsol's shifts are ABINIT's or Quantum ESPRESSO 7.5's, with our own pseudopotentials. r²SCAN's are VASP's, from displaced supercells. Our scripts join the sums and work out α, the expansion, supercells' force constants and, outside ABINIT, the longest waves.", "caveats": ["r²SCAN puts the empty f bands of La too low, so its conduction edge may have more f character than the real one, and shift differently."]}, "caution": "Some of these results are doubtful; see the notes after them.", "values": {"zero-point_shift_of_the_gap_with_r²SCAN's_phonons_in_meV": -159, "shift_of_the_gap_at_300_K_from_the_static_crystal's_with_r²SCAN's_phonons_in_meV": -201, "change_of_the_gap_with_temperature_near_300_K_with_r²SCAN's_phonons_in_meV/K": -0.271, "change_of_the_gap_with_temperature_near_300_K_at_a_fixed_lattice_with_r²SCAN's_phonons_in_meV/K": -0.384, "zero-point_shift_of_the_gap_at_a_fixed_lattice_with_r²SCAN's_phonons_in_meV": -161, "shift_of_the_gap_at_300_K_at_a_fixed_lattice_with_r²SCAN's_phonons_in_meV": -230, "band_gap_at_300_K_with_r²SCAN's_phonons_in_eV": 0.64, "Fröhlich_coupling_α_of_the_more_strongly_coupled_carrier_with_r²SCAN's_phonons": 1.8}, "structure": {"cell": {"a": 5.751, "b": 7.904, "c": 5.516}, "sites": [["La", "4c", 0.0616, 0.25, 0.4843], ["Rh", "4a", 0, 0, 0], ["O", "4c", 0.4759, 0.25, 0.5966], ["O", "8d", 0.2004, 0.5493, 0.6951]], "relaxed_in": "r²SCAN", "starting_structure": "a measured one from the Crystallography Open Database"}, "notes_on_the_results": {"notes": ["The gap with temperature, by the non-adiabatic theory of Allen, Heine and Cardona in VASP, with r²SCAN's electrons and harmonic phonons in the ground state's own cell. Between the ground state's band edges this calculation has a gap of 0.84 eV.", "At a fixed lattice, zero-point motion moves the valence edge (at Γ) by +78 meV and the conduction edge (at Γ) by −83, and so the gap by −161. At 300 K these are +106, −124 and −230 meV.", "For comparison, the long-range field of polar phonons alone would bind a hole by 61 meV (α = 1.4, with ⟨√m⟩² = 2 electron masses), and an electron by 76 meV (α = 1.8, with ⟨√m⟩² = 3 electron masses). That is Fröhlich's αħω, with ε∞ = 9.7, ε₀ = 21.0 and a mean polar phonon of 43 meV. The Born charges and ε∞ are by perturbation theory in our DFT code, with r²SCAN.", "The phonons' mean energy is 39 meV. The atoms' root mean square displacements along one axis at 0 and 300 K are, in pm: O 5.6 and 8.3; Rh 3.0 and 5.7; La 3.3 and 7.3.", "The thermal expansion is by the quasi-harmonic approximation to first order, in the learned potential PET-MAD, on a structure that the potential relaxed and DFT didn't. Put on the ground state's own cell, it changes the volume by +0.54% at 0 K and +0.78% at 300 K, by which temperature it has changed a by −0.33%, b by +0.59% and c by +0.52%. In r²SCAN that moves the gap by +3 and +30 meV, with a slope of +0.113 meV/K near 300 K. A second learned potential, PET-OMat, gives its own expansion, likewise of a structure that it relaxed, by which the gap in r²SCAN moves by −10 and −3 meV, with a slope of +0.020 meV/K. Such potentials' expansions are typically 10 to 20% off measurement, and they often err on which axis expands more.", "In all, the gap lies −159 meV from the static crystal's at 0 K, and −201 meV at 300 K. Near 300 K it changes by −0.271 meV/K: −0.384 by vibrations and +0.113 by expansion. With r²SCAN's static gap of 0.84 eV, that leaves 0.64 eV at 300 K.", "The phonons were calculated in one supercell, of 80 atoms and with one wave vector for its electrons, and interpolated to a mesh of 14×10×14, with a correction for longer polar waves. Halving that mesh moves the shifts at 0 and 300 K by 3 and 3 meV, and the slope by 0.00 meV/K. The sum's broadening, of 20 meV, makes the polar phonons' part of the slope a tenth or two too steep. r²SCAN puts the empty f bands of La too low, so its conduction edge may have more f character than the real one, and shift differently."], "on_the_method": {"caveats": ["A second learned potential, PET-OMat, gives its own expansion, likewise of a structure that it relaxed, by which the gap in r²SCAN moves by −10 and −3 meV, with a slope of +0.020 meV/K. Such potentials' expansions are typically 10 to 20% off measurement, and they often err on which axis expands more."]}}, "run_times": {"this_calculation": ["Our DFT code, r²SCAN single point, 8 runs (20 atoms): from 22 s (96 k-points) to 38 s (150 k-points) on 4 vCPUs, summing to 4.6 min.", "Our DFT code, r²SCAN DFPT permittivity and Born charges with their ground state (20 atoms, 96 k-points, further k-points of its own for the field's response): 54 s on 16 vCPUs (AMD EPYC).", "The learned potential PET-MAD, relaxation, and quasi-harmonic phonons in supercells (20-atom unit cell): 7.4 min on 4 vCPUs (AMD EPYC).", "Our DFT code, r²SCAN single point with band energies, 7 runs (20 atoms, 96 k-points): from 8 s (bands at 47 k-points) to 12 s (bands at 48 k-points) on 16 vCPUs (AMD EPYC), summing to 64 s.", "Our DFT code, r²SCAN single point with band energies, 3 runs (20 atoms, 96 k-points, bands at 14 k-points): 13 s each on 4 vCPUs (Intel Xeon), summing to 39 s.", "The learned potential PET-OMat, relaxation, and quasi-harmonic phonons in supercells (20-atom unit cell): 4.7 min on 4 vCPUs (AMD EPYC)."]}}